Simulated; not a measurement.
{"formula": "La5Co2Ag2", "space_group": "Cmce", "property": "magnetic ground state among collinear orders", "method": {"name": "r²SCAN", "program": "dft", "known_error": "On metals of V to Ni other than oxides and halides in our tests, it told rightly whether a magnet has a net moment or is an antiferromagnet in 82 of 96, made strong magnets' net moments 14% too large on average, and gave moments to 13 of 22 that have no magnetic order. Its competing phases and elements may have used any of our builds. Put on one zero, their energies agreed within 0.13 meV per atom in nine of ten, but about one magnetic run in fifty ended in another state."}, "notes": ["The moments are spins alone, and a site's is that within a sphere whose radius is about 0.4 of its atom's shortest bond.", "r²SCAN puts the magnetic metals Cr, Fe and Co too low in energy beside many of their compounds, so one that has been made can seem unstable, most of all where that element is among its competing phases.", "Plain r²SCAN's moments in the antiferromagnetic metals that we tested were about right where the measured ones are large, but 1 to 2 μB too high where those are about 2 μB or less. Plain r²SCAN also gives moments, small or large, to many metals that have no magnetic order."], "caution": "Some of these results are doubtful; see the notes after them.", "values": {"magnetic_order": "antiferromagnetic", "kind_of_order_is_decided_in_this_method": true, "net_moment_μB_per_formula_unit": 0.0, "site_moments_μB": {"Co": [0.77, -0.77]}, "list_of_orders": [{"order": "the ground state's order (spins opposed in none of the Co–Co pairs at 2.88 Å, all at 4.21 Å, all at 6.96 Å and all at 8.33 Å)", "energy_meV_per_magnetic_atom": -12.3}, {"order": "spins opposed in none of the Co–Co pairs at 2.88 Å, all at 4.21 Å, all at 6.96 Å and none at 8.33 Å", "energy_meV_per_magnetic_atom": -10.5}, {"order": "spins opposed in none of the Co–Co pairs at 2.88 Å, half at 4.21 Å, half at 6.96 Å and half at 8.33 Å", "energy_meV_per_magnetic_atom": -10.0}, {"order": "spins opposed in all of the Co–Co pairs at 2.88 Å, half at 4.21 Å, none at 6.96 Å and all at 8.33 Å (0.5 μB on Co)", "energy_meV_per_magnetic_atom": -2.4}, {"order": "no moments", "energy_meV_per_magnetic_atom": 0}]}, "structure": {"cell": {"a": 16.334, "b": 7.628, "c": 7.678}, "sites": [["La", "4a", 0, 0, 0], ["La", "16g", 0.1207, 0.169, 0.3305], ["Co", "8f", 0, 0.1371, 0.6327], ["Ag", "8d", 0.2161, 0, 0]], "relaxed_in": "r²SCAN", "starting_structure": "a calculated one from the Alexandria database"}, "ground_state": {"method": "r²SCAN", "program": "dft", "energy_above_hull_meV_per_atom": 115}, "notes_on_the_results": {"notes": ["By their coarse meshes of k-points, the list's energies can be several meV off.", "Spins are parallel out to 2.92 Å, and opposed in all of the Co–Co pairs at 4.21 Å and in none at 5.90 Å. The spins form alternating (011) layers, 1.4 Å apart.", "This is the lowest state found from 13 collinear starts. The list's distances and energies, per Co, are from rougher runs with fewer k-points, on the structure relaxed from parallel spins. With the two compared states relaxed and with the full k-points, this state lies 13.3 meV per Co below the state without moments. The list leaves out further states, from −2.0 up."]}}